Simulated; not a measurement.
{"formula": "Rb3Ca2H4F3", "space_group": "Immm", "property": "spin–orbit splittings at the band edges", "method": {"name": "r²SCAN with spin–orbit coupling", "program": "dft", "known_error": "In our tests on 11 semiconductors with no atom heavier than tellurium, r²SCAN's split-off energies were typically 5% under the measured ones (in Carrier and Wei, arXiv:cond-mat/0403409), while its gaps are usually too narrow, and its spin splittings have had only one test against measurement (Sakano et al., arXiv:1205.3005)."}, "notes": ["The bands, and so the gap, were made self-consistent with spin–orbit coupling, with no atom moved.", "The crystal has an inversion, which with time reversal keeps every level twofold, so no band's spins are split.", "Coordinates of k are in the reciprocal axes of the conventional cell.", "The remaining notes are on the crystal's structure and ground state.", "The gap in r²SCAN is typically 20 to 30% too narrow, by our tests."], "values": {"r²SCAN_gap_without_the_coupling_eV": 4.27, "r²SCAN_gap_with_the_coupling_eV": 4.27, "valence_top_at": "near k = (0, 0.42, 0)", "conduction_bottom_at": "near k = (0.5, 0, 0)", "valence_spin_splitting_meV": 0, "valence_spin_splitting_coefficient_α_eV_Å": 0, "conduction_spin_splitting_meV": 0, "conduction_spin_splitting_coefficient_α_eV_Å": 0}, "structure": {"cell": {"a": 4.461, "b": 4.462, "c": 23.573}, "sites": [["Rb", "2a", 0, 0, 0], ["Rb", "4i", 0, 0, 0.1848], ["Ca", "4i", 0, 0, 0.4054], ["H", "4i", 0, 0, 0.3076], ["H", "4j", 0.5, 0, 0.4059], ["F", "2c", 0.5, 0.5, 0], ["F", "4j", 0.5, 0, 0.093]], "relaxed_in": "r²SCAN", "starting_structure": "a calculated one from the Alexandria database"}, "ground_state": {"method": "r²SCAN", "program": "dft", "energy_above_hull_meV_per_atom": 1, "magnetic_order": "none"}, "notes_on_the_results": {"notes": ["Without the coupling, neither edge is a threefold level that lies clear of the other bands, so no split-off energy is given."]}, "run_times": {"this_property": ["r²SCAN+SOC single point with band energies (12 atoms, 35 k-points, with a search for the band edges over many further k-points): 21 s on 16 vCPUs (Intel Xeon)."]}}